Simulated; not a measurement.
{"formula": "Sr3OS2", "space_group": "C2/c", "property": "band gap", "method": {"name": "HSE06, without phonons or spin–orbit coupling, but for the values that name the coupling", "program": "dft", "known_error": "In our tests on 150 semiconductors to which it gave 1 to 4 eV, HSE06 missed the measured gap by 0.3 eV on average, and was up to about 1 eV too narrow in ionic ones."}, "notes": ["Coordinates of k are in the reciprocal axes of the conventional cell."], "values": {"band_gap_eV": 3.62, "gap_type": "indirect", "valence_top_at": "Γ", "conduction_bottom_at": "zone-boundary point k = (1, 0, 0)", "least_direct_gap_eV": 3.68, "least_direct_gap_at": "Γ", "band_gap_with_spin_orbit_eV": 3.62}, "structure": {"cell": {"a": 12.861, "b": 5.972, "c": 8.011, "beta": 108.15}, "sites": [["Sr", "4e", 0, 0.0467, 0.25], ["Sr", "8f", 0.1464, 0.4998, 0.5733], ["O", "4e", 0, 0.4586, 0.25], ["S", "8f", 0.1709, 0.0008, 0.0854]], "relaxed_in": "r²SCAN", "starting_structure": "a calculated one from the Alexandria database"}, "ground_state": {"method": "r²SCAN", "program": "dft", "energy_above_hull_meV_per_atom": 114, "band_gap_eV": 3.01, "magnetic_order": "none"}, "notes_on_the_results": {"notes": ["Spin–orbit coupling doesn't change the gap in r²SCAN on this structure, and so is taken not to change HSE06's."]}, "run_times": {"this_property": ["HSE06 single point with band energies (12 atoms, 30 k-points, bands at 4 k-points): 16 s on 16 vCPUs (AMD EPYC).", "r²SCAN+SOC single point with band energies (12 atoms, 36 k-points, with a search for the band edges over many further k-points): 13 s on 16 vCPUs (AMD EPYC).", "Together these used 7.7 vCPU-minutes.", "Of these, the runs added for a study of the band edges with spin–orbit coupling (methods run: r²SCAN+SOC) used 3.5 vCPU-minutes.", "A calculation may also rest on runs that weren't added for it."]}}